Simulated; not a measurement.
{"material": "GaSe on PbBi₂Te₄", "family": "stacked monolayers of unlike semiconductors", "design": {"first": "PbBi2Te4", "second": "GaSe"}, "what": "The band offsets of one monolayer on another. The barrier for an electron is the second sheet's conduction edge less the first's, and for a hole the first's valence edge less the second's. Where a sheet's two faces are of different elements, the one named last faces the other sheet. A polar sheet's free structure may be given either way up. No sheet's stability was tested. Structures are Cartesian, in Å.", "method": "The programs are VASP 6.6.1 (our patched build r9) and our DFT code, both without spin polarisation. Each free sheet is relaxed in r²SCAN+rVV10 in VASP, within its structure type, after a rough relaxation in PBEsol. Its band edges against the vacuum are from HSE06 in VASP, plus a shift by spin–orbit coupling. Its r²SCAN edges, which are given for comparison, are also VASP's, without the coupling. For PbBi₂Te₄, the spin–orbit shift is the difference between HSE06's bands with and without the coupling, in our DFT code. That sheet's bands are then interpolated onto a finer k-mesh, with the help of r²SCAN's bands with the coupling, also from our DFT code. For GaSe, the spin–orbit shift is from r²SCAN in VASP. A slightly strained common cell gives the spacing, the binding and the dipole that joining makes, which is added to the offsets. The stack is relaxed in r²SCAN+rVV10 in VASP, with no dipole correction. Its binding and dipole are from single points in r²SCAN+rVV10 in our DFT code, with a dipole correction and without spin–orbit coupling. The common cell stands for a twisted or incommensurate stack, on which the spacing and binding depend. The sheets' mixing of states and screening of each other are left out, as are excitons, and an alloy is one ordered cell. The check against measurements used only VASP, with spin–orbit shifts from r²SCAN, so the steps in our DFT code are untested against measurement.", "check_against_measurements": {"summary": "No barrier for electrons was scored against a measurement in this family. Five between dichalcogenides of Mo, W or Pt were missed by 0.07 eV on average (Baranowski 2017, Li 2021, Catanzaro 2023, Zhao 2024, Zhang 2025). The one that was found for another sheet, from MoS₂ into BN, is converted from two measurements for holes that disagree (Xing 2020, Huberich 2026), and the calculation is 1.3 eV under their mean. The barrier for holes failed its check, mostly through doubtful measurements that it missed by up to 2.8 eV, as from WSe₂ into SnS₂ (Zribi 2019). It was 0.4 to 0.5 eV too small into BN from three dichalcogenides (Ulstrup 2019, Sushko 2020, Magorrian 2022), and 0.4 too large from MoSe₂ into PbI₂ (Xiao 2020). From WS₂ into GaS it is 0.97 eV, against 0.58 for stoichiometric GaS and 0.92 for a sulphur-poor film (Lu 2021). The least change below is a guess from those misses. No binding energy was checked.", "properties": {"barrier for electrons": {"bar": "unchecked", "least_change_taken_as_resolved": "0.6 eV"}}, "failed": {"barrier for holes": "an error in a change of 1.12 eV, against a bar of 0.35 and 1.07 for predicting no change, mostly through three doubtful measurements among nine"}}, "first": {"name": "PbBi2Te4", "formula": "PbBi2Te4", "structure_type": "seven planes, like GeBi₂Te₄", "edges_against_the_facing_vacuum_eV": {"r2SCAN": {"valence": -5.625, "conduction": -4.274}, "HSE06": {"valence": -5.757, "conduction": -4.276}, "HSE06_with_spin_orbit_shift": {"valence": -5.534, "conduction": -5.085}}, "edges_in_this_cell's_zone": ["0.12 Å⁻¹ from Γ", "Γ"], "gap_eV": 0.449, "least_direct_gap_eV": 0.602, "vacuum_rise_from_far_to_facing_side_eV": 0.0, "before_relaxing": {"symbols": ["Bi", "Te", "Te", "Pb", "Te", "Bi", "Te"], "cell": [[4.467684, -0.0, 0.0], [-2.233842, 3.869128, 0.0], [0.0, 0.0, 25.323528]], "positions": [[0.0, -0.0, 16.65275], [0.0, 2.579418, 14.619537], [2.233842, 1.289709, 18.323528], [2.233842, 1.289709, 12.661764], [0.0, 0.0, 10.703991], [0.0, 2.579418, 8.670778], [2.233842, 1.289709, 7.0]]}, "relaxed": {"symbols": ["Bi", "Te", "Te", "Pb", "Te", "Bi", "Te"], "cell": [[4.429005, 0.0, 0.0], [-2.214503, 3.835631, 0.0], [0.0, 0.0, 25.330709]], "positions": [[2.214503, 3.835631, 16.651741], [0.0, 2.557087, 14.618971], [2.214503, 1.278544, 18.330709], [2.214503, 1.278544, 12.665354], [4.429005, 0.0, 10.711737], [0.0, 2.557087, 8.678968], [2.214503, 1.278544, 7.0]]}}, "second": {"name": "GaSe", "formula": "GaSe", "structure_type": "like GaSe, with pairs of bonded cations", "edges_against_the_facing_vacuum_eV": {"r2SCAN": {"valence": -6.069, "conduction": -3.491}, "HSE06": {"valence": -6.356, "conduction": -3.353}, "HSE06_with_spin_orbit_shift": {"valence": -6.333, "conduction": -3.35}}, "edges_in_this_cell's_zone": ["0.28 Å⁻¹ from Γ", "Γ"], "gap_eV": 2.983, "least_direct_gap_eV": 3.05, "vacuum_rise_from_far_to_facing_side_eV": 0.0, "before_relaxing": {"symbols": ["Se", "Ga", "Ga", "Se"], "cell": [[3.7268, 0.0, 0.0], [-1.8634, 3.227503, 0.0], [0.0, 0.0, 18.655148]], "positions": [[0.0, 2.151669, 7.0], [0.0, 0.0, 8.107574], [0.0, 0.0, 10.547574], [0.0, 2.151669, 11.655148]]}, "relaxed": {"symbols": ["Se", "Ga", "Ga", "Se"], "cell": [[3.751026, 0.0, 0.0], [-1.875513, 3.248484, 0.0], [0.0, 0.0, 18.760122]], "positions": [[-0.0, 2.165656, 7.0], [-0.0, 0.0, 8.164081], [-0.0, 0.0, 10.596041], [-0.0, 2.165656, 11.760122]]}}, "alignment": "type I, with both carriers lowest in PbBi₂Te₄", "barriers_from_first_into_second_eV": {"electron": 1.706, "hole": 0.827}, "stack": {"principal_strains": [[-0.011, -0.011], [0.0113, 0.0113]], "spacing_A": 3.589, "rigid_binding_meV_per_A2": 12.43, "rise_of_second_sheet_by_the_dipole_eV": -0.029, "before_relaxing": {"symbols": ["Bi", "Te", "Te", "Pb", "Te", "Bi", "Te", "Bi", "Te", "Te", "Pb", "Te", "Bi", "Te", "Bi", "Te", "Te", "Pb", "Te", "Bi", "Te", "Se", "Ga", "Ga", "Se", "Se", "Ga", "Ga", "Se", "Se", "Ga", "Ga", "Se", "Se", "Ga", "Ga", "Se"], "cell": [[7.587129, 0.0, 0.0], [3.793565, 6.570646, 0.0], [0.0, 0.0, 33.519831]], "positions": [[7.587129, 4.38043, 16.651741], [2.529043, -0.0, 14.618971], [5.058086, 4.38043, 18.330709], [5.058086, 4.38043, 12.665354], [3.793565, 2.190215, 10.711737], [2.529043, -0.0, 8.678968], [5.058086, 4.38043, 7.0], [-0.0, -1e-06, 16.651741], [6.322607, 2.190215, 14.618971], [5.058086, -1e-06, 18.330709], [5.058086, -1e-06, 12.665354], [7.587129, 4.380431, 10.711737], [6.322607, 2.190215, 8.678968], [5.058086, -1e-06, 7.0], [3.793565, 2.190214, 16.651741], [2.529043, 4.38043, 14.618971], [1.264522, 2.190215, 18.330709], [1.264522, 2.190215, 12.665354], [-0.0, -0.0, 10.711737], [2.529043, 4.38043, 8.678968], [1.264522, 2.190215, 7.0], [4.103565, 2.360215, 26.519831], [2.206782, 3.455323, 25.35575], [2.206782, 3.455323, 22.92379], [4.103565, 2.360215, 21.759709], [7.897129, 2.360215, 26.519831], [6.000347, 3.455323, 25.35575], [6.000347, 3.455323, 22.92379], [7.897129, 2.360215, 21.759709], [6.000347, 5.645538, 26.519831], [0.31, 0.17, 25.35575], [0.31, 0.17, 22.92379], [6.000347, 5.645538, 21.759709], [9.793911, 5.645538, 26.519831], [4.103564, 0.17, 25.35575], [4.103564, 0.17, 22.92379], [9.793911, 5.645538, 21.759709]]}, "relaxed": {"symbols": ["Bi", "Te", "Te", "Pb", "Te", "Bi", "Te", "Bi", "Te", "Te", "Pb", "Te", "Bi", "Te", "Bi", "Te", "Te", "Pb", "Te", "Bi", "Te", "Se", "Ga", "Ga", "Se", "Se", "Ga", "Ga", "Se", "Se", "Ga", "Ga", "Se", "Se", "Ga", "Ga", "Se"], "cell": [[7.587129, 0.0, 0.0], [3.793565, 6.570646, 0.0], [0.0, 0.0, 33.725845]], "positions": [[7.586802, 4.381132, 16.710571], [6.320852, 6.56392, 14.669786], [5.051519, 4.368474, 18.417752], [5.059374, 4.379276, 12.704862], [3.795638, 2.18917, 10.739826], [6.325725, 6.57033, 8.699125], [5.05922, 4.379842, 7.000069], [3.795401, 6.566582, 16.710704], [6.332535, 2.188779, 14.666349], [5.047935, 0.012745, 18.411252], [8.854274, 6.56982, 12.704943], [7.589069, 4.379207, 10.743236], [6.322993, 2.190071, 8.699619], [8.854383, 6.569722, 7.000036], [3.797352, 2.189922, 16.703966], [10.114052, 4.385167, 14.667717], [1.286989, 2.186116, 18.40128], [1.265335, 2.189248, 12.7051], [3.795387, 6.569555, 10.742133], [2.530431, 4.377817, 8.699879], [1.266353, 2.188154, 7.0], [4.101433, 2.359015, 26.725845], [2.205092, 3.452567, 25.57974], [2.207523, 3.45433, 23.144855], [4.098474, 2.359862, 21.981849], [7.891977, 2.362036, 26.71768], [5.991281, 3.458355, 25.58035], [5.984104, 3.461158, 23.145324], [7.880941, 2.365438, 22.016743], [6.002119, 5.64793, 26.722991], [0.308384, 0.16884, 25.581347], [0.310871, 0.170769, 23.147532], [6.005553, 5.655774, 21.996451], [9.793422, 5.643642, 26.720579], [4.103458, 0.171406, 25.577709], [4.107312, 0.176996, 23.141103], [9.801105, 5.63952, 22.003233]]}}, "run_times": ["HSE06 bands of a free sheet in our DFT code, on 12×12 k-points (7 atoms): 84 s on 16 vCPUs (Intel Xeon).", "HSE06 bands of a free sheet with spin–orbit coupling in our DFT code, on 12×12 k-points (7 atoms): 1,118 s on 16 vCPUs (Intel Xeon).", "r²SCAN bands of a free sheet with spin–orbit coupling in our DFT code, on 24×24 k-points (7 atoms): 52 s on 16 vCPUs (Intel Xeon).", "single point in r²SCAN+rVV10, in our DFT code, 3 runs (16 to 37 atoms): 25 to 37 s each on 8 vCPUs (AMD EPYC, Intel Xeon)."]}